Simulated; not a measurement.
{"material": "amorphous Ge₂₆Si₇Te₆₇", "nominal_atomic_percent": {"Ge": 26.0, "Si": 7.0, "Te": 67.0}, "how_its_cells_were_made": "A learned potential (a NEP) cooled 6 melts of about 100 atoms (starting temperature 1200 K) at 0.7 K/ps, under 0.3 GPa, and another, PET-MAD, annealed them. VASP, in r²SCAN+rVV10 without spin, then relaxed each glass's atoms and volume at 0 K. The melts were cooled under a load, which was chosen to bring six trial glasses near their measured densities. So fast a quench leaves more disorder than a real glass has, and the composition may really crystallise or unmix.", "cell": "Number 3 of 6. One cell's values scatter about the glass's.", "atoms_in_the_cell": {"Ge": 26, "Si": 7, "Te": 67}, "structure": {"method": "A learned potential's quench, last relaxed in r²SCAN+rVV10 by our DFT code.", "cubic_cell_side_angstrom": 14.966, "positions_angstrom": {"Ge": [[3.45, 13.16, 5.88], [5.11, 13.82, 9.88], [12.98, 0.79, 7.82], [4.58, 1.41, 7.28], [0.26, 8.42, 2.74], [13.19, 8.66, 14.01], [13.67, 11.98, 3.02], [4.83, 4.66, 0.03], [5.0, 1.31, 0.28], [13.96, 6.28, 13.42], [13.7, 5.86, 6.33], [5.26, 6.43, 11.69], [13.73, 12.7, 13.06], [9.62, 10.74, 8.28], [3.88, 3.72, 3.77], [6.5, 12.67, 0.96], [10.73, 6.32, 4.77], [8.8, 5.31, 1.31], [2.01, 9.67, 4.81], [4.76, 2.7, 10.92], [7.13, 8.68, 1.16], [4.83, 13.82, 12.33], [4.54, 4.99, 7.71], [9.53, 8.37, 4.12], [1.67, 7.43, 13.64], [10.36, 10.71, 4.3]], "Si": [[5.04, 0.42, 3.69], [11.28, 8.41, 10.7], [12.82, 3.0, 14.91], [13.02, 0.32, 1.57], [4.73, 9.82, 13.36], [11.52, 0.16, 11.36], [13.72, 0.99, 11.46]], "Te": [[7.23, 9.71, 13.7], [14.9, 14.36, 6.61], [9.21, 1.2, 6.16], [14.85, 11.77, 7.48], [4.18, 14.02, 1.71], [6.15, 6.25, 1.96], [12.83, 10.49, 5.09], [11.32, 6.11, 7.31], [11.88, 2.15, 5.81], [10.81, 9.19, 13.05], [4.43, 8.8, 11.06], [2.91, 1.42, 4.72], [6.71, 3.34, 13.64], [8.48, 13.97, 2.25], [12.04, 10.16, 9.02], [6.99, 8.1, 4.58], [14.63, 13.64, 0.42], [0.13, 13.87, 11.18], [0.8, 6.37, 1.01], [6.63, 2.02, 2.65], [6.01, 14.08, 5.58], [10.49, 3.52, 9.63], [2.98, 14.33, 8.43], [11.21, 14.3, 8.99], [14.06, 2.56, 2.12], [11.73, 5.22, 14.56], [0.81, 7.09, 7.41], [14.83, 10.32, 12.83], [14.67, 2.57, 13.21], [9.43, 4.34, 3.74], [8.93, 7.55, 10.29], [14.19, 2.42, 9.46], [4.14, 7.57, 7.38], [4.29, 10.69, 5.96], [0.23, 8.74, 9.69], [13.04, 9.55, 1.54], [7.07, 14.08, 13.63], [6.31, 5.18, 9.66], [14.77, 3.46, 6.14], [1.8, 5.19, 4.77], [10.01, 11.68, 1.84], [1.17, 12.57, 3.72], [2.87, 3.23, 8.69], [3.23, 5.15, 12.88], [8.41, 3.29, 7.78], [8.48, 11.99, 10.29], [6.28, 10.35, 2.98], [6.08, 11.64, 8.93], [11.16, 12.95, 12.65], [3.7, 8.38, 0.18], [5.97, 4.16, 5.69], [9.69, 7.92, 1.5], [8.25, 8.56, 7.82], [3.69, 7.41, 4.61], [11.1, 1.17, 0.14], [2.99, 3.07, 1.08], [3.4, 11.95, 13.46], [13.01, 6.58, 10.72], [2.28, 10.51, 2.09], [1.91, 11.03, 9.31], [6.55, 0.98, 9.64], [13.15, 6.3, 3.78], [9.15, 12.15, 6.09], [7.38, 6.06, 13.22], [12.35, 14.15, 3.71], [9.89, 2.05, 11.87], [3.32, 0.92, 12.73]]}}, "density": {"method": "The volume that VASP's r²SCAN+rVV10 gave after the learned potential's quench.", "known_error": "It was about 4% under the measured density in 32 chalcogenide glasses and films.", "g_per_cm3": 5.27}, "thermal_conductivity": {"method": "Calculated by the harmonic theory of Allen and Feldman, in r²SCAN+rVV10 without spin, by our plane-wave PAW DFT code. That relaxed the cell's atoms again at its volume, to 0.003 eV/Å, and found its force constants by perturbation theory, at 300 eV and Γ. They were interpolated to 4×4×4 wavevectors. The long-ranged forces of the Born charges are left out in this cell, where the filled and empty levels at that k-point, which may be a defect's, lie within 0.5 eV, and the levels there are smeared by 0.05 eV. A mode's diffusivity sums its couplings to the others by the heat flux, and we gave that sum's delta function a Gaussian's standard deviation of 0.29 meV, which is four spacings of the lower half of the modes. The modes have Bose–Einstein statistics, and the structure is frozen at every temperature. Anharmonicity, the long free paths of sound waves, any electrons' heat and a film's interfaces are left out.", "known_error": "It usually reads low, and it failed its check on changes. For about 35 chalcogenide glasses and films at room temperature, it gave a median of about 0.75 of the measured value, and 0.6 to 1.15 for eight in ten. Most bulk selenides read about 0.7, as did Ge₂Sb₂Te₅, the best-measured film, while one laboratory's films and two Te-rich glasses mostly read high. It followed the changes among bulk Ge–Ga–Se glasses, but among like tellurides it did worse than assuming none. Other temperatures are unchecked, and many such glasses soften or crystallise below 600 K.", "at_300_k_w_per_m_k": 0.139, "along_x_y_and_z_at_300_k_w_per_m_k": [0.122, 0.142, 0.154], "by_temperature_w_per_m_k": {"100 K": 0.132, "150 K": 0.137, "200 K": 0.138, "250 K": 0.139, "300 K": 0.139, "400 K": 0.14, "500 K": 0.14, "600 K": 0.14}}, "run_times": ["r²SCAN+rVV10 relaxation, perturbation theory and Allen–Feldman sums in our DFT code (100 atoms): 2,583 s on 16 vCPUs (AMD EPYC)."]}